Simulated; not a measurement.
{"formula": "Pb2HgO2(SO4)", "space_group": "P-1", "property": "electric field gradients and quadrupole couplings", "method": {"name": "r²SCAN+rVV10", "program": "dft", "known_error": "These runs use's own PAW data, which differ from the ground state's."}, "notes": ["The gradients are for atoms at rest. Vzz is the tensor's principal value of largest size. A coupling is the size of eQVzz/h, for the isotope's tabulated quadrupole moment Q (Stone, IAEA, INDC(NDS)-0833, 2021). A site's number counts its element's sites in the structure's order.", "Spin–orbit coupling is left out, which can move the gradients at and beside Pb and Hg. In our tests it moved some heavy elements' by next to nothing, and Bi's in Bi₂Se₃ by over half.", "The remaining notes are on the crystal's structure and ground state.", "The gap in r²SCAN+rVV10 is typically 20 to 30% too narrow, by our tests."], "caution": "The crystal's structure or ground state is in some doubt; see the notes after the results.", "values": {"sites": {"Pb1": {"Vzz_1e21_V_per_m2": -35.6, "asymmetry": 0.76}, "Pb2": {"Vzz_1e21_V_per_m2": -51.1, "asymmetry": 0.57}, "Hg": {"Vzz_1e21_V_per_m2": -65.1, "asymmetry": 0.09, "Vzz_axis": "towards a neighbouring O", "isotope": "201Hg", "quadrupole_coupling_size_MHz": 609, "highest_NQR_line_MHz": 305}, "S": {"Vzz_1e21_V_per_m2": -0.35, "asymmetry": 0.34, "isotope": "33S", "quadrupole_coupling_size_MHz": 0.58, "highest_NQR_line_MHz": 0.295}, "O1": {"Vzz_1e21_V_per_m2": 8.85, "asymmetry": 0.15, "isotope": "17O", "quadrupole_coupling_size_MHz": 5.48, "highest_NQR_line_MHz": 1.64}, "O2": {"Vzz_1e21_V_per_m2": 12.6, "asymmetry": 0.11, "isotope": "17O", "quadrupole_coupling_size_MHz": 7.82, "highest_NQR_line_MHz": 2.34}, "O3": {"Vzz_1e21_V_per_m2": 13.5, "asymmetry": 0.04, "isotope": "17O", "quadrupole_coupling_size_MHz": 8.35, "highest_NQR_line_MHz": 2.51}, "O4": {"Vzz_1e21_V_per_m2": 12.8, "asymmetry": 0.06, "isotope": "17O", "quadrupole_coupling_size_MHz": 7.9, "highest_NQR_line_MHz": 2.37}, "O5": {"Vzz_1e21_V_per_m2": 10.0, "asymmetry": 0.7, "isotope": "17O", "quadrupole_coupling_size_MHz": 6.21, "highest_NQR_line_MHz": 1.72}, "O6": {"Vzz_1e21_V_per_m2": 13.0, "asymmetry": 0.09, "isotope": "17O", "quadrupole_coupling_size_MHz": 8.04, "highest_NQR_line_MHz": 2.41}}}, "structure": {"cell": {"a": 6.449, "b": 7.037, "c": 7.637, "alpha": 98.6, "beta": 91.23, "gamma": 110.35}, "sites": [["Pb", "2i", 0.1817, 0.2541, 0.4243], ["Pb", "2i", 0.208, 0.2635, 0.8937], ["Hg", "2i", 0.3207, 0.7905, 0.3424], ["S", "2i", 0.2992, 0.7433, 0.8259], ["O", "2i", 0.0631, 0.8902, 0.3571], ["O", "2i", 0.1332, 0.5532, 0.7224], ["O", "2i", 0.1914, 0.8966, 0.8754], ["O", "2i", 0.3783, 0.688, -0.0111], ["O", "2i", 0.417, 0.2991, 0.6636], ["O", "2i", 0.5121, 0.1718, 0.2808]], "relaxed_in": "r²SCAN+rVV10", "starting_structure": "a calculated one from the Open Quantum Materials Database"}, "ground_state": {"method": "r²SCAN+rVV10", "program": "dft", "energy_above_hull_meV_per_atom": 0, "magnetic_order": "none"}, "notes_on_the_results": {"notes": ["We haven't compared a gradient at Pb1, Pb2 and Hg with measurement, so the known error doesn't cover it.", "The remaining notes are on the crystal's structure and ground state.", "The crystal's relaxation moved far from the starting structure."]}, "run_times": {"this_property": ["r²SCAN+rVV10 single point with electric field gradients (20 atoms, 144 k-points): 2.0 min on 4 vCPUs (Intel Xeon)."]}}